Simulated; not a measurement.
{"formula": "AgVO3", "space_group": "C2/c", "property": "refractive index and optical absorption", "method": {"name": "r²SCAN by independent particles, moved to HSE06's gap, without excitons, local fields, phonons or spin–orbit coupling", "program": "dft", "known_error": "In our tests on 54 crystals with direct gaps over 1.2 eV, it missed the refractive index measured below the gap by 3% on average, while Abbe numbers were about a quarter too high, and absorption near the edge was often only half the measured."}, "notes": ["The onsets share the error of HSE06's gap. In our tests on 25 oxides of early transition metals to which it gave 2 to 4 eV, HSE06 missed the measured gap, mostly an edge of absorption, by 0.4 eV on average, and was usually too wide.", "Coordinates of k are in the reciprocal axes of the conventional cell.", "The remaining notes are on the crystal's structure and ground state.", "r²SCAN puts Cu's and Ag's filled d levels too high, so such a compound's gap is typically 0.8 to 1.5 eV too narrow, and can close."], "caution": "The crystal's structure or ground state is in some doubt; see the notes after the results.", "values": {"refractive_index_at_long_wavelengths": 2.21, "electronic_permittivity": 4.9, "refractive_index_at_589_nm": 2.34, "refractive_index_at_589_nm_by_polarisation": {"at 16° from c": 2.15, "along b": 2.33, "at 37° from a": 2.52}, "birefringence_at_long_wavelengths": 0.284, "birefringence_at_589_nm": 0.364, "abbe_number": 12, "onset_of_direct_absorption_at_1_per_μm_eV": 3.36, "onset_above_band_gap_eV": 0.23, "onset_of_direct_absorption_at_10_per_μm_eV": 3.42, "direct_absorption_at_589_nm_per_μm": 0, "efficiency_of_an_ideal_solar_cell_0.5_μm_thick_by_direct_absorption_percent": 1.8}, "structure": {"cell": {"a": 10.722, "b": 9.977, "c": 5.771, "beta": 110.77}, "sites": [["Ag", "4e", 0, 0.0881, 0.25], ["Ag", "4e", 0, 0.759, 0.25], ["V", "8f", 0.1849, 0.4167, 0.2339], ["O", "8f", 0.1305, 0.2628, 0.1414], ["O", "8f", 0.1492, 0.0815, 0.6573], ["O", "8f", 0.1313, 0.4674, 0.48]], "relaxed_in": "r²SCAN", "starting_structure": "a measured one from the Crystallography Open Database"}, "ground_state": {"method": "r²SCAN", "program": "dft", "energy_above_hull_meV_per_atom": 5, "magnetic_order": "none"}, "notes_on_the_results": {"notes": ["Every transition is moved up by 1.16 eV, which makes the least direct gap 3.35 eV, as in HSE06. The band gap in HSE06 is 3.13 eV, and without phonons nothing is absorbed between the two.", "The transition across r²SCAN's least direct gap, at a point near k = (0, 0.13, 0), is weak: its Kane energy 2|p|²/m is 0.02 eV, as a mean over polarisations. The first transition at that point whose mean Kane energy is 1 eV or more lies 2.10 eV higher. But absorption is strong just above that gap, so the transition across the least direct gap doesn't describe the edge.", "Some polarisation reaches 1 per μm at 3.36 eV, and at 3.44 eV all of them do, a spread of 0.08 eV. The first polarisation lies at 37° from a and the last at 18° from c, 88° apart.", "Up to 10 eV, the mean ε₂, smoothed, has peaks of 4.8 at 4.4 eV, 6.0 at 5.6 eV and 4.6 at 8.7 eV.", "Sunlight (AM1.5G) offers 1.2 mA/cm² above the band gap of 3.13 eV, of which a film 500 nm thick on a mirror, with no reflection at its front, absorbs 0.7 by direct transitions. With only the radiative loss of a perfect absorber with that gap, a film's efficiency would be 1.8%.", "The remaining notes are on the crystal's structure and ground state.", "The crystal's relaxation moved far from the starting structure.", "The crystal lies 5 meV per atom above another structure of this formula, one from the Materials Project in space group Cm."]}, "run_times": {"this_property": ["HSE06 single point with band energies (20 atoms, 36 k-points, bands at 7 k-points): 39 s on 16 vCPUs (AMD EPYC).", "r²SCAN single point with independent-particle optics, 2 runs (20 atoms, 60 k-points): 22 s (1 k-point for the optics, 49 empty bands) and 9.2 min (82 empty bands) on 4 vCPUs (AMD EPYC).", "Together these used 49 vCPU-minutes."]}}